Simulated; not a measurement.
{"subject": "A step of wet etching: the Ge–Si bond of GeH(GeH₃)(SiH₃)–SiH₃, attacked in water by peracetic acid, as an oxidant, with 3 further water molecules", "context": "The cluster is a free molecule that stands for one site of SiGe, with no lattice to hold it. The etchant is met in mixtures of HF, H₂O₂ and acetic acid. Clusters and etchants are crossed systematically, so this needn't be a workable etch, and one step's rate isn't a film's etch rate.", "cluster_smiles": "[SiH3][GeH:1]([GeH3])[SiH3:2]", "etchant_smiles": "[OH:3][O:4]C(C)=O", "numbered_atoms": "1 is the centre, 2 leaves it, and 3 or an atom like it attacks, and parts from 4. Protons on N, O, S and halogens are free to move, so the names are of the starting forms.", "total_charge": 0, "method": {"search": "A learned potential (OrbMol-v2), with a correction for the solvent that we fitted to DFT, searched at random for the complexes, intermediates and saddles, with protons passing directly or by way of the other molecules. It kept only paths on which the named etchant breaks the named bond, though a water may bind the centre too, and which leave the cluster's other bonds whole. So an attack by another of the molecules, on another bond or on a capping group may be faster. Most of that search ran on a quicker network that we taught to copy the potential, which then refined the lowest. All structures are closed shells, so no path by way of radicals, or of the solid's own electrons and holes, was searched.", "structures_and_vibrations": "B3LYP-D4 in PySCF, in a C-PCM continuum of water with SMD's radii (but at least 2 Å for metals), then converged the lowest candidates, followed each saddle downhill to both its ends by relaxations in short steps, and gave the vibrations, by differences of its forces. Its basis is def2-SVP on H to F, and def2-TZVP on heavier atoms without the main groups' f functions, with diffuse functions on N, chalcogens and halogens. Every structure, vibration and energy here is from DFT or beyond. ", "energies": "Final energies are single points by PySCF, in the def2-TZVPD basis with density fitting, in SMD's continuum of water at 25 °C, with SMD18's radii for Br and I and at least 2 Å for each metal. Elements past Kr have def2's scalar-relativistic core potentials, and there is no other relativity, no spin–orbit coupling and no counterpoise correction. The second continuum is C-PCM, with 1.2 times the van der Waals radii (1.32 Å for H, and at least 2.4 Å for metals) and no surface tensions. The values in a vacuum are on the same structures. There most ions with two or more negative charges don't bind their last electrons, which only the basis holds in. CCSD(T) is a composite estimate of its basis limit in a vacuum, with ωB97M-V's solvation energy added: Hartree–Fock in quadruple zeta, MP2's correlation extrapolated from triple and quadruple zeta (both by PySCF), and Psi4's DLPNO-CCSD(T) less its local MP2 in triple zeta, with its normal cut-offs, but for a tight one on pairs and looser ones on triples. The bases are jun-cc-pV(n+d)Z for H, B to F and Al to Cl, cc-pwCVnZ for the d block, and aug-cc-pwCVnZ less its highest diffuse shell for the heavier p block, with core potentials from Cu on. The d block's outer cores and the heavier p block's d shells are correlated, and other cores are frozen. On 14 small reactions of ours, the local approximation was 0.014 eV (0.6% of their mean size) from canonical CCSD(T) on average, and at most 0.04 eV (3%), and bound every complex a little too weakly.", "charges_and_bond_orders": "Charges, Wiberg's bond orders (both in intrinsic atomic orbitals) and frontier levels are ωB97M-V's in SMD. Atoms are numbered by their lines in that point's own structure, and angles are in degrees.", "free_energies": "A free energy adds to each method's energy the zero-point and thermal terms of a rigid rotor and harmonic oscillator, with Grimme's free-rotor entropy for soft modes, at 1 mol/L. Each state is the lowest arrangement that was found for it, with no symmetry number or entropy of conformers, so values are for one bond. Changes of conformer and of hydrogen bonds, the moves of protons away from an intermediate's centre or within the reactants' and products' complexes, and a metal's uptake of water are all taken to be fast.", "barriers_and_rates": "The barrier is the largest rise in free energy along the path, from the separate reactants, their complex, or any intermediate that is reached before that rise's top. B3LYP-D4, with estimated thermal terms, judges which minima off the path are so reached. But where such a minimum seemed deep enough to raise the barrier, and its way in lay within about 30 kJ/mol of that top, ωB97M-V at 25 °C settles it for all methods. Every method's barrier is along the path that is lowest by ωB97M-V, which needn't be its own lowest. Rates are Eyring's, with no tunnelling or recrossing. The continuum is that of pure water at 25 °C at every temperature, which is a rough stand-in for a hot or concentrated bath, and its own entropy is counted in the energy. Bringing molecules together costs a gas's entropy here, so a barrier from the separate reactants probably grows too fast with temperature, by roughly 15 kJ/mol in 100 K, and these rates give no reliable activation energy."}, "known_errors": "These calculations missed their check against measurements, in every method. On 31 measured rates of molecules in water, ωB97M-V's barriers are 13 kJ/mol (17%) off on average, which is over a hundredfold in rate. It orders 49 of 53 clearly different pairs of molecules' rates rightly, but its differences are about as far off as the measured ones are large. Against 19 etch rates of Si, Ge and their compounds, each taken as one site's barrier, it's 27 kJ/mol (30%) off, and orders only 16 of 21 clear pairs rightly, so it doesn't predict selectivities. Its 22 activation energies are 30 kJ/mol (51%) too low on average. No molecule tested an oxidation, fluoride's attack on Si, or any bond of Si or Ge but Si–O, and nothing tested HfO₂, ZrO₂, a low-k film or any III–V compound but AlN. For bonds of Ge, ωB97M-V rightly makes SiGe slower than Si in TMAH, but with a barrier 40 kJ/mol (46%) too high. That of Ge in H₂O₂ is 57 (83%) too high, which wrongly makes it slower than Si there, though it really etches far faster. In our oxidations by peroxides, ωB97M-V is on average 14 kJ/mol (about 12% of the barrier) above CCSD(T) at 100 highest saddles whose O–O is over 1.7 Å, by up to 49, but on average level with it at 292 shorter ones. So a barrier with a long O–O is probably too high, and its choice between two mechanisms with unlike O–O lengths is unreliable. The products' complex is the lowest oxidised form that was found, which may lie further steps beyond the last saddle. In our own tests, three new searches in place of the one, with an earlier and less thorough way of following them up, moved 102 barriers by 4 kJ/mol (6%) on average, 13 of them by over 10, and by at most 26. Converging and vibrating the structures again in a triple-zeta basis on every atom moved 21 smaller cases' barriers by 1.2 kJ/mol (1.4%) on average, and by at most 4. The forces leave out the grid's response. Adding it, on a finer grid, moved 34 structures' free energies by 0.3 kJ/mol on average (0.4% of a typical barrier), and by at most 3.", "separate_reactants": {"about": "The zero of every level is the cluster alone at 1 mol/L, and the etchant together with its waters at 1 mol/L, each in the continuum.", "cluster": {"centre": "Ge2", "centre's_charge": -0.08, "centre's_neighbours": [{"atoms": "Ge2–Si3", "group": "SiH₃, which leaves", "length_ang": 2.39, "bond_order": 0.99, "charge": 0.45}, {"atoms": "Ge2–Si1", "group": "SiH₃", "length_ang": 2.39, "bond_order": 0.99, "charge": 0.45, "angle_from_the_leaving_atom": 110}, {"atoms": "Ge2–Ge4", "group": "GeH₃", "length_ang": 2.44, "bond_order": 0.99, "charge": 0.29, "angle_from_the_leaving_atom": 110}, {"atoms": "Ge2–H8", "group": "H", "length_ang": 1.547, "bond_order": 0.96, "charge": -0.06, "angle_from_the_leaving_atom": 109}], "highest_filled_eV": -9.432, "lowest_empty_eV": 1.057}, "etchant_with_its_waters": {"molecules": "C₂H₄O₃ + 3 H₂O", "highest_filled_eV": -11.032}}, "mechanism": "oxidation in one step", "lowest_path_found": [{"point": "the reactants' complex", "molecules": "C₂H₄O₃ + Ge₂Si₂H₁₀ + 3 H₂O", "free_energy_at_25_C_kJ_per_mol": {"ωB97M-V": 20.5, "PBE0-D3(BJ)": 19.7, "r²SCAN-D4": 22.3, "LC-ωPBE-D3(BJ)": 18.2, "ωB97M-V in C-PCM": 37.1}, "energy_without_thermal_terms_by_ωB97M-V_kJ_per_mol": -34.8, "centre": "Ge2", "centre's_charge": -0.08, "centre's_neighbours": [{"atoms": "Ge2–Si4", "group": "SiH₃, which leaves", "length_ang": 2.388, "bond_order": 1.0, "charge": 0.44}, {"atoms": "Ge2–Si1", "group": "SiH₃", "length_ang": 2.389, "bond_order": 0.99, "charge": 0.45, "angle_from_the_leaving_atom": 110}, {"atoms": "Ge2–Ge3", "group": "GeH₃", "length_ang": 2.442, "bond_order": 0.99, "charge": 0.29, "angle_from_the_leaving_atom": 110}, {"atoms": "Ge2–H16", "group": "H", "length_ang": 1.541, "bond_order": 0.96, "charge": -0.06, "angle_from_the_leaving_atom": 110}]}, {"point": "saddle 1", "what": "Between the two ends of its descents, Ge2–O5 forms, Si4–O5 forms, Ge2–Si4 breaks, O5–O6 breaks and H23 moves from O5 to O12.", "unstable_mode_per_cm": "480i", "that_mode_mostly_changes": ["O5–O6", "Ge2–O5", "Si4–O5"], "free_energy_at_25_C_kJ_per_mol": {"ωB97M-V": 110.2, "PBE0-D3(BJ)": 97.4, "r²SCAN-D4": 70.5, "LC-ωPBE-D3(BJ)": 128.1, "ωB97M-V in C-PCM": 130.6}, "energy_without_thermal_terms_by_ωB97M-V_kJ_per_mol": 53.7, "centre": "Ge2", "centre's_charge": -0.1, "centre's_neighbours": [{"atoms": "Ge2–Si4", "group": "SiH₃(O), which leaves", "length_ang": 2.5, "bond_order": 0.74, "charge": 0.66}, {"atoms": "Ge2–Si1", "group": "SiH₃", "length_ang": 2.4, "bond_order": 0.99, "charge": 0.43, "angle_from_the_leaving_atom": 102}, {"atoms": "Ge2–Ge3", "group": "GeH₃", "length_ang": 2.445, "bond_order": 0.97, "charge": 0.26, "angle_from_the_leaving_atom": 130}, {"atoms": "Ge2–O5", "group": "O(O)(Si)", "length_ang": 2.68, "bond_order": 0.14, "charge": -0.53, "hydrogen_bonds_accepted": 1, "angle_from_the_leaving_atom": 42}, {"atoms": "Ge2–H16", "group": "H", "length_ang": 1.559, "bond_order": 0.94, "charge": -0.08, "angle_from_the_leaving_atom": 104}], "other_changing_bonds": [{"atoms": "Si4–O5", "length_ang": 1.85, "bond_order": 0.41}, {"atoms": "O5–O6", "length_ang": 1.607, "bond_order": 0.78}, {"atoms": "O5–H23", "length_ang": 1.559, "bond_order": 0.17}, {"atoms": "O12–H23", "length_ang": 1.025, "bond_order": 0.66}]}, {"point": "the products' complex", "molecules": "Ge₂Si₂H₁₀O + C₂H₄O₂ + 3 H₂O", "free_energy_at_25_C_kJ_per_mol": {"ωB97M-V": -397.7, "PBE0-D3(BJ)": -377.6, "r²SCAN-D4": -381.0, "LC-ωPBE-D3(BJ)": -393.6, "ωB97M-V in C-PCM": -382.9}, "energy_without_thermal_terms_by_ωB97M-V_kJ_per_mol": -459.6, "centre": "Ge2", "centre's_charge": 0.5, "centre's_neighbours": [{"atoms": "Ge2–Si4", "group": "SiH₃(O), which leaves", "length_ang": 3.172, "bond_order": 0, "charge": 1.0}, {"atoms": "Ge2–Si1", "group": "SiH₃", "length_ang": 2.399, "bond_order": 0.97, "charge": 0.43}, {"atoms": "Ge2–Ge3", "group": "GeH₃", "length_ang": 2.441, "bond_order": 0.97, "charge": 0.29}, {"atoms": "Ge2–O5", "group": "O(Si)", "length_ang": 1.856, "bond_order": 0.67, "charge": -0.95, "hydrogen_bonds_accepted": 1}, {"atoms": "Ge2–H16", "group": "H", "length_ang": 1.546, "bond_order": 0.94, "charge": -0.07}]}], "barrier": {"at_25_C_kJ_per_mol": {"ωB97M-V": 110.2, "PBE0-D3(BJ)": 97.4, "r²SCAN-D4": 70.5, "LC-ωPBE-D3(BJ)": 128.1, "ωB97M-V in C-PCM": 130.6}, "range_over_the_methods_kJ_per_mol": 60.1, "that_range_as_percent_of_ωB97M-V's_barrier": 55, "by_ωB97M-V_it_runs": "from the separate reactants to saddle 1", "its_parts_by_ωB97M-V_kJ_per_mol": {"energy_in_a_vacuum": 93.7, "the_continuum": -40.0, "zero_point_energy": 1.2, "thermal_enthalpy": 0.1, "minus_T_times_entropy": 55.3}, "the_same_rise_by_the_structures'_B3LYP-D4_kJ_per_mol": 102.4}, "rates": [{"celsius": 25, "barrier_by_ωB97M-V_kJ_per_mol": 110.2, "log10_of_the_rate_per_second_with_1_mol_per_L_of_etchant": {"ωB97M-V": -6.5, "PBE0-D3(BJ)": -4.3, "r²SCAN-D4": 0.4, "LC-ωPBE-D3(BJ)": -9.6, "ωB97M-V in C-PCM": -10.1}, "log10_of_the_dilute_rate_constant_from_the_separate_reactants_by_ωB97M-V_L_per_mol_s": -6.5}, {"celsius": 80, "barrier_by_ωB97M-V_kJ_per_mol": 120.7, "log10_of_the_rate_per_second_with_1_mol_per_L_of_etchant": {"ωB97M-V": -5.0, "PBE0-D3(BJ)": -3.1, "r²SCAN-D4": 0.9, "LC-ωPBE-D3(BJ)": -7.6, "ωB97M-V in C-PCM": -8.0}}], "net_reaction": {"about": "That bond's reaction with the neutral reagent, between separate molecules in the continuum with no explicit water, each at 1 mol/L but for water, which is pure. The path's own products may differ from these, as by taking up water. Against eight measured equilibria, ωB97M-V's net reactions are 28 kJ/mol (109%) too favourable for the four in which HF replaces a borate's OH, and 6 (47%) off on average for the rest.", "smiles": "CC(=O)OO + [SiH3][GeH]([SiH3])[GeH3] >> CC(=O)O + [SiH3][O][GeH]([SiH3])[GeH3]", "free_energy_at_25_C_kJ_per_mol": {"ωB97M-V": -416.0, "PBE0-D3(BJ)": -392.3, "r²SCAN-D4": -396.3, "LC-ωPBE-D3(BJ)": -409.9, "CCSD(T)": -418.6, "ωB97M-V in C-PCM": -411.4}, "energy_without_thermal_terms_by_ωB97M-V_kJ_per_mol": -420.8}, "starts_in_the_search": 7284, "series": ["GeH–SiH₃, with SiH₃ or GeH₃ on the centre, in which what changes is the number of GeH₃ groups on the centre", "GeH(GeH₃)(SiH₃)–SiH₃ with each etchant"], "structures_ang": {"the separate cluster": ["Si 0.939 -1.906 0.818", "Ge -0.486 -0.023 0.448", "Si 0.721 2.012 0.784", "Ge -1.411 -0.095 -1.809", "H 0.193 -3.178 0.631", "H 1.500 -1.887 2.195", "H 2.068 -1.877 -0.148", "H -1.654 -0.079 1.461", "H 1.845 2.096 -0.185", "H -0.163 3.190 0.580", "H 1.283 2.078 2.159", "H -2.207 -1.397 -2.033", "H -0.274 -0.036 -2.849", "H -2.354 1.102 -2.052"], "the reactants' complex": ["Si -0.190 3.445 1.388", "Ge -0.694 1.165 0.880", "Ge -3.099 0.773 1.050", "Si 0.485 -0.292 2.361", "O 0.998 -1.284 -2.910", "O 1.573 -0.037 -2.511", "C 2.226 -0.102 -1.330", "C 2.853 1.216 -0.998", "O 2.292 -1.106 -0.651", "O -1.806 -2.668 -0.383", "O 0.802 -3.463 -0.493", "O -1.543 -0.911 -2.418", "H -0.902 4.364 0.461", "H -0.614 3.762 2.778", "H 1.270 3.704 1.275", "H -0.265 0.895 -0.574", "H -3.703 1.623 2.188", "H -3.808 1.150 -0.267", "H -3.400 -0.709 1.357", "H 1.943 -0.007 2.356", "H -0.022 -0.084 3.743", "H 0.270 -1.715 1.996", "H 0.010 -1.122 -2.727", "H 3.946 1.086 -1.001", "H 2.543 1.498 0.018", "H 2.570 2.000 -1.712", "H -1.971 -2.203 0.451", "H -0.864 -2.972 -0.335", "H 1.138 -3.829 0.339", "H 1.320 -2.640 -0.633", "H -1.652 -0.019 -2.053", "H -1.706 -1.520 -1.647"], "saddle 1": ["Si 1.619 -0.511 -3.838", "Ge 1.438 0.368 -1.613", "Ge -0.446 1.926 -1.651", "Si 1.797 -1.674 -0.216", "O 0.145 -1.011 0.286", "O -0.634 -1.973 1.311", "C -1.936 -1.771 1.313", "C -2.654 -2.733 2.226", "O -2.512 -0.905 0.662", "O -2.195 1.676 1.712", "O 2.052 2.686 1.384", "O 0.243 0.935 1.977", "H 1.858 0.563 -4.842", "H 2.728 -1.496 -3.952", "H 0.355 -1.203 -4.210", "H 2.719 1.228 -1.383", "H -1.791 1.170 -1.688", "H -0.464 2.867 -0.429", "H -0.388 2.822 -2.913", "H 3.168 -1.753 -0.906", "H 1.246 -2.973 -0.698", "H 2.300 -1.730 1.190", "H 0.269 0.185 1.278", "H -3.216 -2.147 2.970", "H -1.969 -3.423 2.733", "H -3.378 -3.302 1.622", "H -2.471 0.847 1.262", "H -2.255 2.363 1.028", "H 0.932 1.642 1.720", "H 2.477 2.435 0.546", "H 1.665 3.559 1.210", "H -0.702 1.333 1.908"], "the products' complex": ["Si 3.256 0.845 -2.405", "Ge 1.153 -0.187 -1.883", "Ge -0.821 1.022 -2.660", "Si 1.778 -1.199 1.057", "O 1.091 -0.164 -0.029", "O -1.530 -1.629 1.767", "C -1.956 -1.330 0.650", "C -2.087 -2.330 -0.462", "O -2.309 -0.108 0.315", "O -1.754 1.784 1.987", "O -1.100 -0.030 3.961", "O 0.641 2.422 0.811", "H 3.459 0.858 -3.876", "H 3.248 2.241 -1.899", "H 4.369 0.101 -1.762", "H 1.128 -1.690 -2.241", "H -2.037 0.091 -2.784", "H -1.135 2.177 -1.693", "H -0.492 1.607 -4.048", "H 3.256 -1.213 0.890", "H 1.279 -2.582 0.861", "H 1.449 -0.720 2.418", "H 0.828 1.505 0.499", "H -2.981 -2.129 -1.068", "H -2.108 -3.350 -0.060", "H -1.207 -2.223 -1.117", "H -2.104 0.595 1.034", "H -1.496 1.304 2.809", "H 0.459 2.920 0.000", "H -0.145 -0.046 4.123", "H -1.234 -0.644 3.200", "H -0.899 2.104 1.603"]}, "run_times": ["search by a learned potential (OrbMol-v2) plus a model of solvation (32 atoms): 720 s on 32 vCPUs (AMD EPYC).", "convergence of saddles, with the descents to their ends, by B3LYP-D4 in C-PCM water, in PySCF, 3 runs (32 atoms): 1,315 to 4,297 s each on 16 vCPUs (AMD EPYC, Intel Xeon).", "relaxation of the lowest candidates by B3LYP-D4 in C-PCM water, in PySCF, 4 runs (32 atoms): 147 to 4,423 s each on 16 vCPUs (AMD EPYC, Intel Xeon).", "vibrations by B3LYP-D4 in C-PCM water, in PySCF, 3 runs (32 atoms): 1,087 to 1,489 s each on 32 vCPUs (AMD EPYC, Intel Xeon).", "def2-TZVPD single points in PySCF, in four functionals in SMD water, and in ωB97M-V also in C-PCM and a vacuum, 5 runs (32 atoms): 728 to 1,251 s each on 8 vCPUs (AMD EPYC, Intel Xeon).", "search by a learned potential (OrbMol-v2) plus a model of solvation, 6 runs (14 to 32 atoms): 28 to 1,056 s each on 16 vCPUs (AMD EPYC).", "relaxation of the lowest candidates by B3LYP-D4 in C-PCM water, in PySCF, 4 runs (8 to 18 atoms): 30 to 246 s each on 4 vCPUs (AMD EPYC).", "vibrations by B3LYP-D4 in C-PCM water, in PySCF, 3 runs (14 to 18 atoms): 140 to 238 s each on 16 vCPUs (AMD EPYC, Intel Xeon).", "search by a learned potential (OrbMol-v2) plus a model of solvation, 2 runs (8 to 9 atoms): 22 to 279 s each on 4 vCPUs (AMD EPYC).", "vibrations by B3LYP-D4 in C-PCM water, in PySCF, 2 runs (8 to 9 atoms): 50 to 58 s each on 4 vCPUs (AMD EPYC).", "relaxation of the lowest candidates by B3LYP-D4 in C-PCM water, in PySCF (15 atoms): 176 s on 8 vCPUs (AMD EPYC).", "def2-TZVPD single points in PySCF, in four functionals in SMD water, and in ωB97M-V also in C-PCM and a vacuum, 5 runs (8 to 18 atoms): 44 to 325 s each on 4 vCPUs (AMD EPYC)."]}